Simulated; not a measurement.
{"formula": "Ba2Au2In3", "space_group": "C2/m", "property": "Bader charges", "method": {"name": "r²SCAN, with Bader's analysis of the density", "program": "our DFT code", "known_error": "In our tests on over 100 crystals, our DFT code's and VASP's mean charges of an element differed by 0.01 e in the median, and by about 0.3 e at most, in perchlorates, where our DFT code's match a calculation with all the electrons."}, "notes": ["Sites are numbered by element in the order of the structure's list, and are given only where an element's atoms differ by 0.05 e or more.", "A Bader charge is not an oxidation state: in a salt it's usually smaller, and in an alloy it also counts how the atoms share the space.", "Our own script averages the atoms' charges, and gives any maximum of the density on a bond between two like atoms of a non-metal or metalloid to those atoms.", "Electrons between the atoms, as in an electride, count as an atom's unless the density has a maximum there.", "The values leave out spin–orbit coupling."], "values": {"mean_charges_e": {"Ba": 1.2, "Au": -1.13, "In": -0.05}, "charges_of_unlike_sites_e": {"In1": -0.01, "In2": -0.07}, "mean_basin_volumes_Å3": {"Ba": 29.2, "Au": 29.9, "In": 28.2}}, "structure": {"cell": {"a": 12.214, "b": 4.59, "c": 8.323, "beta": 119.69}, "sites": [["Ba", "4i", 0.3672, 0, 0.2268], ["Au", "4i", 0.3525, 0, 0.7902], ["In", "2a", 0, 0, 0], ["In", "4i", 0.1403, 0, 0.4329]], "relaxed_in": "r²SCAN", "starting_structure": "a calculated one from the Alexandria database"}, "ground_state": {"method": "r²SCAN", "program": "our DFT code", "energy_above_hull_meV_per_atom": 90, "magnetic_order": "none"}, "run_times": {"this_property": ["Our DFT code, r²SCAN single point with Bader charges (7 atoms, 450 k-points): 11 s on 16 vCPUs (AMD EPYC)."]}}